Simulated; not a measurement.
{"formula": "LiH", "space_group": "Fm-3m", "property": "the elastic constants, and the bulk, shear and Young's moduli", "method": {"name": "small strains, starting from the crystal as relaxed in r²SCAN", "program": "VASP 6.6.1", "run_in": "r²SCAN", "as_run": ["VASP left the PAW compensation charge out of the functional (LNOAUGXC), except in each run's rough start in PBEsol.", "VASP strained the relaxed crystal, in r²SCAN."], "in_general": "The cell is strained slightly along each independent direction, its atoms are relaxed, and the elastic constants are read from the stresses, in the ground state's own method and magnetic order. The moduli are Hill's means for a dense polycrystal at 0 K. They say how a perfect crystal gives at first, and nothing of when it yields or breaks. Our DFT code, VASP or ABINIT gives the forces and stresses, and our own scripts fit the constants to them. Outside our DFT code they also relax the atoms, and they correct VASP's stress for its cutoff."}, "notes": ["VASP strained the relaxed crystal, in r²SCAN."], "values": {"bulk_modulus_in_GPa": 36, "shear_modulus_in_GPa": 44, "Young's_modulus_in_GPa": 94}, "structure": {"cell": {"a": 4.011}, "sites": [["Li", "4a", 0, 0, 0], ["H", "4b", 0.5, 0.5, 0.5]], "relaxed_in": "r²SCAN", "starting_structure": "a measured one, of the deuterated compound, from the Crystallography Open Database"}, "notes_on_the_results": {"notes": ["Elastic constants in GPa (atoms relaxed under strains of about 1%): C₁₁ = 82.3, C₁₂ = 12.5, C₄₄ = 51.5.", "A polycrystal, by Hill's mean: bulk modulus 35.7 GPa, shear modulus 44.1 GPa, Young's modulus 93.7 GPa, Poisson's ratio 0.06.", "VASP left the PAW compensation charge out of the functional (LNOAUGXC), except in each run's rough start in PBEsol. The crystal was first relaxed again with that setting, which changed its volume by under 0.1%. This calculation doesn't test the error that LNOAUGXC itself brings.", "Each strained cell's stress is from a further run on its relaxed atoms, which was restarted until that stress changed by under 0.004 GPa."]}, "run_times": {"this_calculation": ["VASP, r²SCAN single point for the elastic constants, 4 runs (2 atoms): from 27 s (7×7×7 k-mesh, light settings) to 2.0 min (10×10×10 k-mesh, restarted until its stress was steady) on 4 vCPUs, summing to 5.2 min.", "The learned potential PET-OMat, finite-difference Hessian to precondition DFT's relaxation for the elastic constants, 3 runs (2 atoms): 2 to 16 s each on 4 vCPUs, summing to 20 s.", "VASP, r²SCAN relaxation for the elastic constants (2 atoms, 7×7×7 k-mesh, 3 steps): 68 s on 4 vCPUs (AMD EPYC).", "VASP, r²SCAN relaxation in a fixed cell for the elastic constants, 2 runs (2 atoms, 10×10×10 k-mesh, 1 step): 51 to 57 s each on 4 vCPUs (AMD EPYC).", "Together these used 34 vCPU-minutes."]}}